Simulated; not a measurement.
{"formula": "In2CrNpO8", "space_group": "Cmmm", "property": "relaxed structure and formation energy", "method": {"name": "r²SCAN", "program": "dft", "known_error": "On compounds of Pa to Cm in our tests, with or without rVV10, it missed over 50 measured formation enthalpies by 0.07 to 0.08 eV per atom and 147 volumes by 2.2% on average."}, "notes": ["A learned potential took the relaxation's first steps, and DFT finished it. No distortion of lower symmetry was looked for, except any that an order of spins or orbitals brings, so the crystal may be unstable against one.", "The values with spin–orbit coupling rest on a further run, with no atom moved and the spins started along c. All the others leave it out. With Pa to Cm we haven't tested the coupling's effect on the formation energy against measurement, and it can differ much between functionals and between programs.", "The hull is built from a list of measured and predicted phases of these elements, in the same method. Most of those were relaxed by a learned potential and then loosely by DFT, which in a few left the potential's cell as it was.", "In our tests the cohesive energies of 22 transition metals missed by 0.4 eV per atom on average, and a compound carries its elements' errors in proportion.", "In our tests the cohesive energies of Th to Cm missed by up to 1 eV per atom.", "A label such as O1 counts that element's sites, in the structure's order.", "Our list of phases has no other structure of this formula, so none was compared.", "A partly filled 5f shell has several states in r²SCAN, and a calculation can end in one that is up to 0.1 eV per atom above the lowest, with another gap and another ranking of the magnetic orders.", "The moments on neptunium are the spins alone, without the orbital moment, which opposes the spin and is usually as large or larger. The real moments on neptunium, and their order, may be quite different, or they may vanish.", "Neptunium has no stable isotope, so this crystal is radioactive.", "Its gap is called direct or indirect in the zone of the magnetic cell, which is twice as large as the crystal's primitive cell and folds its bands. r²SCAN puts the filled 5f levels of neptunium too high and the empty ones too low, so the real gap may be much wider than r²SCAN's, as it was by 1.5 to 2 eV in our tests of three dioxides.", "r²SCAN can choose the wrong magnetic order, or give one to a crystal that really has none."], "caution": "Some of these results are doubtful; see the notes after them.", "structure": {"cell": {"a": 6.696, "b": 6.902, "c": 6.403}, "sites": [["In", "4k", 0, 0, 0.2372], ["Cr", "2b", 0.5, 0, 0], ["Np", "2c", 0.5, 0, 0.5], ["O", "4g", 0.2235, 0, 0], ["O", "4h", 0.198, 0, 0.5], ["O", "8n", 0, 0.3167, 0.2393]], "relaxed_in": "r²SCAN", "before_relaxation": {"source": "a calculated one from the Alexandria database", "space_group": "Cmmm", "cell": {"a": 6.853, "b": 7.12, "c": 6.455}, "sites": [["In", "4k", 0, 0, 0.2378], ["Cr", "2b", 0.5, 0, 0], ["Np", "2c", 0.5, 0, 0.5], ["O", "4g", 0.2114, 0, 0], ["O", "4h", 0.1996, 0, 0.5], ["O", "8n", 0, 0.321, 0.2546]]}}, "values": {"formation_energy_eV_per_atom": -2.258, "energy_above_hull_meV_per_atom": 50, "cohesive_energy_eV_per_atom": 5.21, "band_gap_eV": 0.64, "gap_is_direct": false, "least_direct_gap_eV": 0.69, "density_g_per_cm3": 7.26, "volume_Å3_per_atom": 12.33, "magnetic_order": "antiferromagnetic", "kind_of_order_is_decided_in_this_method": false, "net_moment_μB_per_formula_unit": 0.0, "formation_energy_with_spin_orbit_eV_per_atom": -2.282, "band_gap_with_spin_orbit_eV": 0.64, "dimensions_of_bonding": 3, "is_polar": false, "nearest_neighbours_Å": {"Cr–O": 1.85, "Np–O": 2.02, "In–O": 2.13}, "neighbours": {"In": "6 O (2 at 2.13, 2 at 2.14 and 2 at 2.19 Å) [InO₆ octahedron, angles 76 to 97°]", "Cr": "6 O (2 at 1.85 and 4 at 1.99 Å) [CrO₆ octahedron, angles 79 to 101°]", "Np": "6 O (2 at 2.02 and 4 at 2.09 Å) [NpO₆ octahedron, angles 74 to 106°]", "O1": "1 Cr at 1.85 Å and 2 In at 2.13 Å", "O2": "1 Np at 2.02 Å and 2 In at 2.14 Å", "O3": "1 Cr at 1.99 Å, 1 Np at 2.09 Å and 1 In at 2.19 Å"}, "shortest_distances_of_other_pairs_Å": {"In–In": 3.04, "Cr–Np": 3.2, "In–Cr": 3.68, "In–Np": 3.75}, "lowest_mixture_of_other_formulas": [{"formula": "In2O3", "space_group": "Ia-3", "share_of_atoms": 0.417, "formation_energy_eV_per_atom": -1.851, "structure_is_from": "the Materials Project"}, {"formula": "NpO3", "space_group": "I4/mcm", "share_of_atoms": 0.333, "formation_energy_eV_per_atom": -2.971, "structure_is_by_analogy": true}, {"formula": "CrO2", "space_group": "P4_2/mnm", "share_of_atoms": 0.25, "formation_energy_eV_per_atom": -2.185, "structure_is_from": "the Materials Project"}], "energy_above_that_mixture_meV_per_atom": 50}, "notes_on_the_results": {"notes": ["Through its 6 O, In shares edges with 2 In, and corners with 4 Cr and 4 Np. Through its 6 O, Cr shares edges with 2 Np, and corners with 8 In. Through its 6 O, Np shares edges with 2 Cr, and corners with 8 In.", "The formation energy is relative to tetragonal In, antiferromagnetic bcc Cr, α-Np and O₂ molecules.", "The magnetic order is undecided, since the lowest states are too close to rank with confidence.", "The gap depends on the order: in r²SCAN and on the same k-points, another state, with a net moment of 3.0 μB per formula unit, has a gap that is 0.23 eV narrower.", "Spin–orbit coupling changes the gap by at most a third, and on average narrows the direct gaps by under a third of the least one, so the bands are taken not to be inverted by it."]}, "run_times": {"relaxation_and_ground_state": ["The learned potential PET-OMat, first guess at the structure, which DFT may not use (12 atoms): 10 s on 4 vCPUs (AMD EPYC).", "r²SCAN single point, 16 runs: from 18 s (12 atoms, 96 k-points, light settings) to 76 s (24 atoms, 48 k-points, spin-polarised, light settings) on 4 vCPUs (Intel Xeon), summing to 10 min.", "r²SCAN single point, 27 runs (spin-polarised): from 12 s (24 atoms, 54 k-points, light settings) to 99 s (48 atoms, 24 k-points, light settings) on 16 vCPUs, summing to 16 min.", "r²SCAN relaxation (12 atoms, 256 k-points, spin-polarised, 9 steps): 2.8 min on 16 vCPUs (Intel Xeon).", "r²SCAN single point with band energies, 3 runs (24 atoms, spin-polarised): from 15 s (40 k-points, bands at 12 k-points) to 80 s (128 k-points, bands at 120 k-points) on 16 vCPUs (Intel Xeon), summing to 2.4 min.", "r²SCAN+SOC single point with band energies, 2 runs (24 atoms, 40 k-points): 3.4 min (bands at 12 k-points) and 27 min (with a search for the band edges over many further k-points) on 16 vCPUs (Intel Xeon).", "Together these used 15 vCPU-hours."]}}